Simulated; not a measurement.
{"series": "Adatoms on Ta(110) with Si in a quarter of its top layer", "what_changes": "the adatom", "about": "These values are gathered from the members' own records, and the series may have further members that aren't given here. A pair of members is compared in the methods that have both. The methods disagree on it if two put it in opposite orders, each by more than any stated margin, and it's otherwise too close to tell if one is within that margin. Signs are counted likewise. A percentage is null where the mean size is within the margin. Agreement between methods doesn't show that they're right.", "quantities": [{"quantity": "barrier for hopping, in the easiest direction, in eV", "methods_and_checks": ["Plane-wave PAW in the DFT code. Sites and paths were searched on a learned potential that was corrected to each member's first method, and were converged in every semilocal one, while any hybrid's values are single points. A barrier for hopping is the highest saddle on the lowest route that was found from the adatom's lowest site to a copy of it, less that site's energy. On flat faces, mostly of metals, r²SCAN+rVV10's barriers have a median error of 26% against 87 measurements, which misses our mark of 20%. No strained, capped, alloyed or partly covered metal was among them."], "members": [{"member": "Co", "note": "Its own record lists a doubt, and the adatom is only metastable on the surface.", "r²SCAN+rVV10": 1.246, "PBEsol": 1.272, "RPBE": 1.115}, {"member": "Cu", "note": "Its own record lists a doubt.", "r²SCAN+rVV10": 0.693, "PBEsol": 0.689, "RPBE": 0.497}, {"member": "W", "note": "Its own record lists a doubt, and the adatom is only metastable on the surface. A rearranged structure has an adsorption energy of -7.36 eV in r²SCAN+rVV10.", "r²SCAN+rVV10": 1.926, "PBEsol": 1.852, "RPBE": 1.643}], "agreement": {"margin": 0.02, "all methods": {"on_each_member's_sign": {"agree": 3, "disagree": 0}, "on_each_pair's_order": {"agree": 3, "disagree": 0}}, "PBEsol against r²SCAN+rVV10": {"on_each_member's_sign": {"agree": 3, "disagree": 0}, "on_each_pair's_order": {"agree": 3, "disagree": 0}, "mean_difference": -0.0173, "mean_absolute_difference_as_percent_of_the_mean_size": 2.7, "mean_absolute_difference_in_changes_between_members_as_percent_of_their_mean_size": 8.1}, "RPBE against r²SCAN+rVV10": {"on_each_member's_sign": {"agree": 3, "disagree": 0}, "on_each_pair's_order": {"agree": 3, "disagree": 0}, "mean_difference": -0.203, "mean_absolute_difference_as_percent_of_the_mean_size": 15.8, "mean_absolute_difference_in_changes_between_members_as_percent_of_their_mean_size": 12.3}}}, {"quantity": "barrier for exchange with a surface atom, in eV", "methods_and_checks": ["Plane-wave PAW in the DFT code. Sites and paths were searched on a learned potential that was corrected to each member's first method, and were converged in every semilocal one, while any hybrid's values are single points. In an exchange the adatom takes a surface atom's place, and that atom becomes the adatom. On flat faces, mostly of metals, r²SCAN+rVV10's barriers have a median error of 26% against 87 measurements, which misses our mark of 20%. No strained, capped, alloyed or partly covered metal was among them."], "members": [{"member": "Co", "note": "Its own record lists a doubt, and the adatom is only metastable on the surface.", "r²SCAN+rVV10": 0.782, "PBEsol": 0.501, "RPBE": 0.503}, {"member": "Cu", "note": "Its own record lists a doubt.", "r²SCAN+rVV10": 0.614, "PBEsol": 0.639, "RPBE": 0.518}], "agreement": {"margin": 0.02, "all methods": {"on_each_member's_sign": {"agree": 2, "disagree": 0}, "on_each_pair's_order": {"agree": 0, "disagree": 1}}, "PBEsol against r²SCAN+rVV10": {"on_each_member's_sign": {"agree": 2, "disagree": 0}, "on_each_pair's_order": {"agree": 0, "disagree": 1}, "mean_difference": -0.128, "mean_absolute_difference_as_percent_of_the_mean_size": 21.9, "mean_absolute_difference_in_changes_between_members_as_percent_of_their_mean_size": 182.1}, "RPBE against r²SCAN+rVV10": {"on_each_member's_sign": {"agree": 2, "disagree": 0}, "on_each_pair's_order": {"agree": 0, "disagree": 0, "too_close_to_tell": 1}, "mean_difference": -0.188, "mean_absolute_difference_as_percent_of_the_mean_size": 26.9, "mean_absolute_difference_in_changes_between_members_as_percent_of_their_mean_size": 108.9}}}, {"quantity": "adsorption energy, in eV", "methods_and_checks": ["Plane-wave PAW in the DFT code. Sites and paths were searched on a learned potential that was corrected to each member's first method, and were converged in every semilocal one, while any hybrid's values are single points. An adsorption energy is from the clean slab and the free atom, and is negative where the atom binds. Against 26 measured adsorption energies of metal atoms, nearly all on metals, r²SCAN+rVV10's median error is 26% (0.53 eV; always guessing the measured median gives 15%), and it binds too strongly in 21. That misses our mark of 10%."], "members": [{"member": "Co", "note": "Its own record lists a doubt, and the adatom is only metastable on the surface.", "r²SCAN+rVV10": -4.889, "PBEsol": -5.826, "RPBE": -4.537}, {"member": "Cu", "note": "Its own record lists a doubt.", "r²SCAN+rVV10": -4.132, "PBEsol": -4.07, "RPBE": -3.236}, {"member": "Mo", "note": "Its own record lists a doubt, and the adatom is only metastable on the surface.", "r²SCAN+rVV10": -5.225, "PBEsol": -6.293, "RPBE": -5.045}, {"member": "Ru", "note": "Its own record lists a doubt, and the adatom is only metastable on the surface.", "r²SCAN+rVV10": -7.004, "PBEsol": -7.929, "RPBE": -6.487}, {"member": "W", "note": "Its own record lists a doubt, and the adatom is only metastable on the surface. A rearranged structure has an adsorption energy of -7.36 eV in r²SCAN+rVV10.", "r²SCAN+rVV10": -6.824, "PBEsol": -7.649, "RPBE": -6.373}], "agreement": {"margin": 0.02, "all methods": {"on_each_member's_sign": {"agree": 5, "disagree": 0}, "on_each_pair's_order": {"agree": 10, "disagree": 0}}, "PBEsol against r²SCAN+rVV10": {"on_each_member's_sign": {"agree": 5, "disagree": 0}, "on_each_pair's_order": {"agree": 10, "disagree": 0}, "mean_difference": -0.739, "mean_absolute_difference_as_percent_of_the_mean_size": 13.6, "mean_absolute_difference_in_changes_between_members_as_percent_of_their_mean_size": 30.9}, "RPBE against r²SCAN+rVV10": {"on_each_member's_sign": {"agree": 5, "disagree": 0}, "on_each_pair's_order": {"agree": 10, "disagree": 0}, "mean_difference": 0.479, "mean_absolute_difference_as_percent_of_the_mean_size": 8.5, "mean_absolute_difference_in_changes_between_members_as_percent_of_their_mean_size": 20.8}}}]}